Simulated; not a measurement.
{"formula": "IrSbS4", "space_group": "C2/m", "property": "lattice thermal conductivity", "of": {"temperature_K": 600}, "method": {"name": "the phonons' Boltzmann equation with three-phonon, four-phonon and isotope scattering, and wave-like tunnelling between branches, on forces from r²SCAN+rVV10", "program": "The DFT code, phono3py 4.13 and FourPhonon 1.3, with our own scripts for the force constants", "known_error": "In our test of r²SCAN+rVV10 near 300 K on 14 crystals of layers or chains, and none of molecules, it was typically a factor of 1.4 from the measured value, and mostly too high."}, "notes": ["The conductivity is a mean over directions, for the perfect lattice as it is at 0 K, whether or not that survives to this temperature.", "The force constants were fitted to the forces in 244 randomly displaced supercells, with Born charges found by perturbation theory with r²SCAN.", "Across weak bonds the value is the least sure: in three layered crystals, other random supercells moved it by 11 to 24%, and the ratio of the best direction to the worst by up to 37%.", "The strongest bonds set the cubic forces' share, which says little of a loosely held atom.", "The carriers' medians are weighted by the heat that each mode carries, and that of the free path needn't be the product of the other two. These medians follow whichever modes still carry the heat, so more scattering can raise them.", "The carriers' speed along a direction is only its part that way, and the figures that name no direction are of the mean.", "Branches are counted from the lowest at each wavevector.", "The phonons' mesh has 2,090 wavevectors, and a listed mode's share of the heat is that of all its equivalent wavevectors together. The modes nearest Γ also stand for the longer waves that the mesh misses, so their shares, and those of the lowest frequencies, depend on the mesh.", "Tunnelling between branches is in the conductivity, and is left out of the shares of the heat and of the medians.", "The grains' walls are taken to scatter every phonon. The values by axis within one grain include tunnelling.", "The crystal is taken as perfectly ordered, and any mixing of its elements on one kind of site, as in a solid solution, would usually lower the conductivity, and greatly if their masses differ widely.", "An element's sites are numbered in the order in which the structure lists them.", "Wavevectors q are in the reciprocal axes of the conventional cell.", "The values leave out spin–orbit coupling.", "The remaining notes are on the crystal's structure and ground state.", "The gap in r²SCAN+rVV10 is typically 20 to 30% too narrow, by our tests."], "structure": {"cell": {"a": 12.655, "b": 3.603, "c": 6.203, "beta": 117.77}, "sites": [["Ir", "2a", 0, 0, 0], ["Sb", "2d", 0, 0.5, 0.5], ["S", "4i", 0.1238, 0, 0.8083], ["S", "4i", 0.3874, 0, 0.7421]], "relaxed_in": "r²SCAN+rVV10", "starting_structure": "a calculated one from the Alexandria database"}, "values": {"conductivity_W_per_m_K": 13, "conductivity_by_axis_W_per_m_K": {"a": 5.2, "b": 20, "c": 20}, "principal_conductivities_W_per_m_K": [0.99, 20, 20], "isotopically_pure_conductivity_W_per_m_K": 14, "conductivity_in_100_nm_grains_W_per_m_K": 8.4, "conductivity_by_axis_within_one_100_nm_grain_W_per_m_K": {"a": 3.1, "b": 13, "c": 12}, "frequency_below_which_heat_is_carried_in_100_nm_grains_cm-1": {"50%": 86, "90%": 149}, "percent_of_heat_by_the_lowest_three_branches_in_100_nm_grains": 67, "lattice_thermal_diffusivity_mm2_per_s": 7.0, "isochoric_heat_capacity_MJ_per_m3_K": 1.92, "heat_carriers": {"median_free_path_nm": 41, "median_speed_km_per_s": 3.1, "median_lifetime_ps": 12, "percent_of_heat_capacity_that_carries_half_the_heat": 3.0}, "heat_carriers_along_the_best_direction": {"median_speed_km_per_s": 2.6, "median_lifetime_ps": 12, "percent_of_heat_capacity_that_carries_half_the_heat": 1.9}, "heat_carriers_along_the_worst_direction": {"median_speed_km_per_s": 1.1, "median_lifetime_ps": 46, "percent_of_heat_capacity_that_carries_half_the_heat": 0.13}, "frequency_below_which_heat_is_carried_cm-1": {"50%": 72, "90%": 136}, "percent_of_heat_by_frequency_cm-1": {"0 to 20": 5, "20 to 40": 21, "40 to 60": 14, "60 to 80": 15, "80 to 100": 14, "100 to 120": 13, "120 to 140": 8, "140 to 160": 5, "over 160": 5}, "percent_of_heat_by_branch": {"1": 12, "2": 25, "3": 38, "4": 14, "5": 9, "6": 2, "7 to 18": 2}, "modes_that_carry_the_most_heat": [{"branch": 3, "at": "q = (0, 0, 1/11)", "equivalent_wavevectors": 2, "frequency_cm-1": 28, "speed_km_per_s": 5.6, "lifetime_ps": 150, "percent_of_heat": 2.2}, {"branch": 3, "at": "q = (0, 1/19, 0)", "equivalent_wavevectors": 2, "frequency_cm-1": 27, "speed_km_per_s": 5.6, "lifetime_ps": 130, "percent_of_heat": 1.8}, {"branch": 3, "at": "q = (1/5, 1/19, 0)", "equivalent_wavevectors": 4, "frequency_cm-1": 29, "speed_km_per_s": 5.2, "lifetime_ps": 63, "percent_of_heat": 1.4}, {"branch": 2, "at": "q = (0, 1/19, 1/11)", "equivalent_wavevectors": 4, "frequency_cm-1": 24, "speed_km_per_s": 3.5, "lifetime_ps": 130, "percent_of_heat": 1.3}, {"branch": 3, "at": "q = (1/5, 1/19, −1/11)", "equivalent_wavevectors": 4, "frequency_cm-1": 39, "speed_km_per_s": 5.5, "lifetime_ps": 49, "percent_of_heat": 1.2}, {"branch": 3, "at": "q = (1/5, 0, −1/11)", "equivalent_wavevectors": 2, "frequency_cm-1": 29, "speed_km_per_s": 5.5, "lifetime_ps": 79, "percent_of_heat": 1.2}, {"branch": 2, "at": "q = (1/5, 0, −1/11)", "equivalent_wavevectors": 2, "frequency_cm-1": 17, "speed_km_per_s": 3.3, "lifetime_ps": 170, "percent_of_heat": 1.0}, {"branch": 3, "at": "q = (0, 1/19, 1/11)", "equivalent_wavevectors": 4, "frequency_cm-1": 39, "speed_km_per_s": 5.5, "lifetime_ps": 38, "percent_of_heat": 0.9}], "heat_capacity_weighted_anharmonic_linewidth_percent_of_frequency": 1.3, "cubic_forces_at_classical_thermal_displacements_percent_of_harmonic": 19, "four_phonon_percent_of_heat_carrying_phonons_scattering": 8, "tunnelling_percent_of_conductivity": 1}, "ground_state": {"method": "r²SCAN+rVV10", "program": "dft", "energy_above_hull_meV_per_atom": 0, "magnetic_order": "none"}, "notes_on_the_results": {"notes": ["The direction of the lowest principal value lies 1° from the normal to b and c.", "The conductivity would be 10% higher without four-phonon scattering, and 10% lower in the relaxation-time approximation.", "Our own correction for the longest sound waves, which phono3py's mesh samples poorly, gives 6% of the conductivity.", "By the fitted force constants, the lowest optical mode at Γ is 108 cm⁻¹, with 47% of its kinetic energy on Sb, 32% on Ir and 21% on S (12% on S1); and the lowest mode of the waves that double the cell, at the zone-boundary point q = (1, 0, 0), is 28 cm⁻¹, moving the atoms mostly along b, with 44% of its kinetic energy on Ir, 31% on Sb and 26% on S (13% on S2 and 13% on S1). Under 40 cm⁻¹ the fit can be off by tens of cm⁻¹, and can hide a weak instability. A mode can be low because its atoms are heavy, so these shares needn't show which atom is held most loosely.", "A separate calculation of its harmonic spectrum, by frozen waves, found no imaginary mode at its own wavevectors."]}, "run_times": {"this_property": ["Drawing of randomly displaced supercells: 2 s on 4 vCPUs (Intel Xeon).", "r²SCAN+rVV10 single point, 128 runs: from 10 s (18 atoms, 12 k-points) to 23 s (24 atoms, 15 k-points) on 4 vCPUs (AMD EPYC), summing to 33 min.", "r²SCAN+rVV10 single point, 120 runs: from 7 s (24 atoms, 18 k-points) to 15 s (30 atoms, 32 k-points) on 16 vCPUs (AMD EPYC), summing to 19 min.", "r²SCAN DFPT permittivity and Born charges with their ground state (6 atoms, 200 k-points, further k-points of its own for the field's response): 26 s on 16 vCPUs (AMD EPYC).", "phono3py and FourPhonon, phonon Boltzmann transport with three-phonon scattering and randomly sampled four-phonon processes, after a fit of force constants to given forces (6 atoms, 2,090 three-phonon q-points): 6.0 min on 16 vCPUs (AMD EPYC).", "Together these used 9.1 vCPU-hours."]}}